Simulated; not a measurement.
{"formula": "Ca2PoF2", "space_group": "I4/mmm", "property": "relaxed structure and formation energy", "method": {"name": "r²SCAN", "program": "our DFT code", "known_error": "On oxides and halides in our tests, it missed measured formation enthalpies by 0.07 eV per atom and volumes by 1% on average."}, "notes": ["A learned potential took the relaxation's first steps, and DFT finished it. No distortion of lower symmetry was looked for, except any that an order of spins or orbitals brings, so the crystal may be unstable against one.", "The values with spin–orbit coupling rest on a further run, with no atom moved. All the others leave it out. In our tests on six compounds, our DFT code and VASP differed by 0.01 eV per atom on average in the coupling's effect on the formation energy.", "The hull is built from a list of measured and predicted phases of these elements, in the same method. Most of those were relaxed by a learned potential and then loosely by DFT, which in a few left the potential's cell as it was.", "Without spin–orbit coupling, which lowers free atoms of Tl, Pb, Bi and Po, the cohesive energy is too high.", "The density takes Po's mass number as 209.", "Our list of phases has no other structure of this formula, so none was compared.", "Nearly all the compounds of Po from which the hull is built are copies of like elements' compounds, so a missing competing phase is likelier than usual.", "Polonium has no stable isotope, so this crystal is radioactive.", "Without spin–orbit coupling, the gap in r²SCAN of a compound of Pb, Bi or Po can be far wider than the real one, as it is in PbTe and Bi₂Te₃.", "With spin–orbit coupling a gap in r²SCAN is usually too narrow, so it needn't be nearer the real one than the gap without."], "values": {"formation_energy_eV_per_atom": -3.163, "energy_above_hull_meV_per_atom": 41, "cohesive_energy_eV_per_atom": 4.78, "band_gap_eV": 1.68, "gap_is_direct": false, "least_direct_gap_eV": 2.49, "density_g_per_cm3": 5.35, "volume_Å3_per_atom": 20.31, "magnetic_order": "none", "formation_energy_with_spin_orbit_eV_per_atom": -3.115, "band_gap_with_spin_orbit_eV": 1.5, "least_direct_gap_with_spin_orbit_eV": 1.83, "dimensions_of_bonding": 3, "is_polar": false, "nearest_neighbours_Å": {"Ca–F": 2.36, "Ca–Po": 3.43}, "neighbours": {"Ca": "4 F at 2.36 Å and 4 Po at 3.43 Å", "Po": "8 Ca at 3.43 Å", "F": "4 Ca at 2.36 Å"}, "shortest_distances_of_other_pairs_Å": {"Ca–Ca": 3.76}, "lowest_mixture_of_other_formulas": [{"formula": "CaF2", "space_group": "Fm-3m", "share_of_atoms": 0.6, "formation_energy_eV_per_atom": -4.245, "structure_is_from": "the Materials Project"}, {"formula": "CaPo", "space_group": "Fm-3m", "share_of_atoms": 0.4, "formation_energy_eV_per_atom": -1.641, "structure_is_by_analogy": true}], "energy_above_that_mixture_meV_per_atom": 41}, "structure": {"cell": {"a": 4.02, "c": 12.569}, "sites": [["Ca", "4e", 0, 0, 0.3479], ["Po", "2a", 0, 0, 0], ["F", "4d", 0, 0.5, 0.25]], "relaxed_in": "r²SCAN", "before_relaxation": {"source": "a guess, made by putting other elements into another crystal's structure, with its cell estimated from like compounds, by learned potentials and a fit to DFT's volumes", "space_group": "I4/mmm", "cell": {"a": 4.044, "c": 12.433}, "sites": [["Ca", "4e", 0, 0, 0.348], ["Po", "2a", 0, 0, 0], ["F", "4d", 0, 0.5, 0.25]]}}, "notes_on_the_results": {"notes": ["Through its 4 F, Ca shares edges with 4 Ca, and corners with 4 Ca (Ca–F–Ca 117°). That count leaves out Po.", "The formation energy is relative to fcc Ca, simple cubic Po and F₂ molecules.", "The relaxed crystal is itself among the listed phases, one built by analogy with a form of Ca₂PbF₂.", "No moments survive from a start with parallel spins.", "The band gap is indirect, from the zone-boundary point k = (0.5, 0, 0.5) to the zone-boundary point k = (0.5, 0.5, 0). The least direct gap lies at the zone-boundary point k = (0, 0, 1). Here k is in the reciprocal axes of the conventional cell."]}, "run_times": {"relaxation_and_ground_state": ["The learned potential PET-MAD, first guess at the structure, which DFT may not use (5 atoms): 11 s on 4 vCPUs (AMD EPYC).", "Our DFT code, r²SCAN single point, 3 runs (5 atoms): from 3 s (75 k-points) to 12 s (400 k-points) on 4 vCPUs (Intel Xeon), summing to 27 s.", "Our DFT code, r²SCAN relaxation (5 atoms, 100 k-points, 8 steps): 45 s on 4 vCPUs (Intel Xeon).", "Our DFT code, r²SCAN single point with band energies, 2 runs (5 atoms, 100 k-points): 5 s (bands at 12 k-points) and 8 s (bands at 61 k-points) on 4 vCPUs (Intel Xeon).", "Our DFT code, r²SCAN+SOC single point with band energies (5 atoms, 75 k-points, bands at 9 k-points): 14 s on 4 vCPUs (Intel Xeon).", "Our DFT code, r²SCAN+SOC single point with band energies (5 atoms, 75 k-points, with a search for the band edges over many further k-points): 19 s on 16 vCPUs (Intel Xeon).", "Together these used 12 vCPU-minutes."]}}